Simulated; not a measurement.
{"pair": "Cl–Rb", "atomic_numbers": [17, 37], "series": ["Short-range repulsion between Cl and another atom", "Short-range repulsion between Rb and another atom"], "about": "The energy of two neutral atoms as they're pushed together, over that of the separate atoms in the same method. It sets how an ion scatters and slows in plasma etching, sputtering and implantation. Each value is that of the lowest electronic state found with the nuclei at rest. A real collision can be too fast to stay in that state, and can eject electrons, and in a solid the neighbours change the last few eV.", "method": "All-electron calculations in PySCF, spin-unrestricted, with scalar relativity (spin-free X2C), Gaussian nuclei, density fitting and no spin–orbit coupling. The basis is Dyall's uncontracted all-electron triple-zeta one, to which we added even-tempered diffuse functions, and d and f functions in its gaps. It has no counterpoise correction. Of the functionals, r²SCAN is the main one, and only ωB97M-V has a term for dispersion.", "search": "At each distance r²SCAN searched the spins and the numbers of filled σ, π, δ and φ orbitals, in the like double-zeta basis, with real orbitals and the symmetry C2v. It moved one electron at a time, tried the neighbouring distances' configurations and orbitals, and tried opposite spins on the two atoms. The other methods ranked up to twelve of its configurations within 2 eV of its lowest, in that basis. Its own lowest few and each of theirs were then run in the triple-zeta basis, where each method gives its lowest. They all start from r²SCAN's orbitals, so they can miss a state that it puts higher or lacks, as where Hartree–Fock would part the two spins further, or slide into another of the same symmetry. No solution's stability was tested, so one may be a saddle point, and too high. For each free atom, up to eight within 2 eV were run in every method. A d-block atom was also run from every high-spin filling of its s and d orbitals, and of their hybrids. Under about 100 eV, Hartree–Fock then made a like search of its own for the pair, and gives the lower of its two results. MP2 and CCSD(T) weren't run on that search's states.", "correlated_methods": "CCSD(T) is unrestricted MP2 in the triple-zeta basis, plus the difference between CCSD(T) and MP2 in the double-zeta one, without its highest empty orbitals. For the pair it's the lowest over the configurations that are lowest in r²SCAN, ωB97M-V or MP2. A run with an amplitude over 0.6 has broken down, and isn't counted, for the pair or for an atom. CCSD(T) also needs the same Hartree–Fock determinant in both bases. So under 100 eV it isn't given where a jump in the difference between their MP2 correlation energies suggests otherwise, as at about 0.2% of points. MP2 and CCSD(T) correlate the outer 26 of the 54 electrons, and are given only at distances where a gap still lies between those and the rest. In MP2 tests of four heavy pairs that freeze shallow shells, that raised the repulsion by up to 4% at 20 to 110 eV, and by up to 16% at a few eV.", "formulas": "ZBL, Kr–C and Molière aren't calculations of this pair. They're the general screened Coulomb formulas that simulators of sputtering and implantation use, with the last two on Firsov's screening length, as in SDTrimSP's manual (Mutzke et al., report IPP 2019-02).", "numerical_checks": "A sample of 89 pairs was searched again, about twice as widely. Atoms with open d shells are the hardest to search, and there is one such atom in 39 of those pairs, and two in 14. Of the sample's 1845 distances, the second search was over 0.05 eV lower at 5 (at worst by 0.08 eV, for Mg–La at 2.2 Å, or 4% of its energy of 2.11 eV), and the first at 4 (at worst by 0.12 eV, for Br–Zr at 2 Å, or 7.1% of its energy of -1.67 eV). At 24 test geometries of 12 pairs, a much finer grid, exact integrals on the same density, and dropping fewer nearly dependent functions each moved r²SCAN's repulsion by at most 0.004 eV, and at most 0.7%.", "lab_check": "This sort of pair hasn't been checked against measurements, which we have only for pairs of noble gases. Pairs of noble gases missed our check against 26 curves of 14 pairs, which were fitted to the scattering of fast beams between 1954 and 1974, and mostly come from one review (Leonas, Sov. Phys. Usp. 15, 266 (1973)). At the middles of those curves, from 0.4 to 78 eV, r²SCAN's closest approach is off by a mean 5.4% (the mark was 5%, the signed mean is +3.7% and the worst 13%), CCSD(T)'s by 5.4% and the ZBL formula's by 9.7%. In its changes between pairs, of a mean 0.61 Å, r²SCAN is off by 21% (the mark was a third), with the right sign in 219 of the 222 over 0.1 Å.", "free_atoms_in_r²SCAN": {"Cl": {"spin": 1, "highest_filled_level_eV": -8.44}, "Rb": {"spin": 1, "highest_filled_level_eV": -2.49}}, "energies_eV": [{"distance_Å": 0.2, "r²SCAN": 11513.4, "LDA": 11491.1, "PBE0": 11509.5, "ωB97M-V": 11515.0, "Hartree–Fock": 11530.4, "ZBL": 11302.4, "Kr–C": 11241.9, "Molière": 10913.1}, {"distance_Å": 0.25, "r²SCAN": 7049.2, "LDA": 7032.1, "PBE0": 7046.3, "ωB97M-V": 7050.7, "Hartree–Fock": 7061.3, "ZBL": 6977.9, "Kr–C": 7010.9, "Molière": 6950.0}, {"distance_Å": 0.3, "r²SCAN": 4594.8, "LDA": 4580.5, "PBE0": 4592.5, "ωB97M-V": 4596.2, "Hartree–Fock": 4605.0, "ZBL": 4559.1, "Kr–C": 4626.5, "Molière": 4726.5}, {"distance_Å": 0.35, "r²SCAN": 3171.9, "LDA": 3159.1, "PBE0": 3169.9, "ωB97M-V": 3173.2, "Hartree–Fock": 3181.7, "ZBL": 3106.7, "Kr–C": 3177.6, "Molière": 3364.9}, {"distance_Å": 0.4, "r²SCAN": 2292.1, "LDA": 2280.4, "PBE0": 2290.7, "ωB97M-V": 2293.6, "Hartree–Fock": 2303.4, "MP2": 2298.9, "CCSD(T)": 2299.9, "ZBL": 2187.7, "Kr–C": 2249.7, "Molière": 2475.2}, {"distance_Å": 0.45, "r²SCAN": 1677.0, "LDA": 1666.9, "PBE0": 1675.9, "ωB97M-V": 1678.1, "Hartree–Fock": 1687.6, "MP2": 1682.7, "CCSD(T)": 1683.7, "ZBL": 1581.9, "Kr–C": 1631.8, "Molière": 1864.6}, {"distance_Å": 0.5, "r²SCAN": 1221.8, "LDA": 1214.0, "PBE0": 1220.9, "ωB97M-V": 1222.8, "Hartree–Fock": 1228.5, "MP2": 1225.0, "CCSD(T)": 1225.8, "ZBL": 1169.0, "Kr–C": 1207.5, "Molière": 1429.7}, {"distance_Å": 0.6, "r²SCAN": 694.4, "LDA": 688.6, "PBE0": 694.1, "ωB97M-V": 695.5, "Hartree–Fock": 700.3, "MP2": 696.3, "CCSD(T)": 697.1, "ZBL": 672.0, "Kr–C": 694.1, "Molière": 872.7}, {"distance_Å": 0.7, "r²SCAN": 433.4, "LDA": 428.9, "PBE0": 433.3, "ωB97M-V": 434.6, "Hartree–Fock": 439.1, "MP2": 434.7, "CCSD(T)": 435.5, "ZBL": 407.0, "Kr–C": 419.7, "Molière": 551.1}, {"distance_Å": 0.8, "r²SCAN": 285.5, "LDA": 281.6, "PBE0": 285.4, "ωB97M-V": 286.6, "Hartree–Fock": 291.3, "MP2": 286.7, "CCSD(T)": 287.5, "ZBL": 256.2, "Kr–C": 263.8, "Molière": 356.2}, {"distance_Å": 0.9, "r²SCAN": 192.0, "LDA": 188.4, "PBE0": 191.9, "ωB97M-V": 192.9, "Hartree–Fock": 197.6, "MP2": 193.0, "CCSD(T)": 193.8, "ZBL": 166.1, "Kr–C": 170.9, "Molière": 234.1}, {"distance_Å": 1.0, "r²SCAN": 129.0, "LDA": 125.8, "PBE0": 128.8, "ωB97M-V": 129.8, "Hartree–Fock": 134.0, "MP2": 129.9, "CCSD(T)": 130.6, "ZBL": 110.3, "Kr–C": 113.2, "Molière": 155.8}, {"distance_Å": 1.1, "r²SCAN": 86.1, "LDA": 83.55, "PBE0": 86.1, "ωB97M-V": 87.03, "Hartree–Fock": 90.49, "MP2": 86.83, "CCSD(T)": 87.33, "ZBL": 74.82, "Kr–C": 76.36, "Molière": 104.8}, {"distance_Å": 1.2, "r²SCAN": 58.2, "LDA": 55.47, "PBE0": 57.9, "ωB97M-V": 58.33, "Hartree–Fock": 61.92, "MP2": 58.19, "CCSD(T)": 58.67, "ZBL": 51.64, "Kr–C": 52.22, "Molière": 71.08}, {"distance_Å": 1.3, "r²SCAN": 40.04, "LDA": 37.66, "PBE0": 39.76, "ωB97M-V": 40.1, "Hartree–Fock": 43.36, "MP2": 40.03, "CCSD(T)": 40.45, "ZBL": 36.22, "Kr–C": 36.11, "Molière": 48.54}, {"distance_Å": 1.4, "r²SCAN": 28.08, "LDA": 26.36, "PBE0": 28.05, "ωB97M-V": 28.7, "Hartree–Fock": 31.07, "MP2": 28.68, "CCSD(T)": 29.01, "ZBL": 25.78, "Kr–C": 25.19, "Molière": 33.35}, {"distance_Å": 1.5, "r²SCAN": 19.77, "LDA": 18.27, "PBE0": 19.74, "ωB97M-V": 20.34, "Hartree–Fock": 22.48, "MP2": 20.29, "CCSD(T)": 20.61, "ZBL": 18.6, "Kr–C": 17.7, "Molière": 23.03}, {"distance_Å": 1.6, "r²SCAN": 13.27, "LDA": 11.88, "PBE0": 13.26, "ωB97M-V": 13.62, "Hartree–Fock": 16.41, "MP2": 13.68, "CCSD(T)": 14.08, "ZBL": 13.59, "Kr–C": 12.51, "Molière": 15.97}, {"distance_Å": 1.8, "r²SCAN": 4.664, "LDA": 3.581, "PBE0": 4.657, "ωB97M-V": 4.848, "Hartree–Fock": 7.163, "MP2": 4.927, "CCSD(T)": 5.269, "ZBL": 7.496, "Kr–C": 6.337, "Molière": 7.773}, {"distance_Å": 2.0, "r²SCAN": -0.087, "LDA": -0.908, "PBE0": -0.065, "ωB97M-V": -0.018, "Hartree–Fock": 1.896, "MP2": 0.074, "CCSD(T)": 0.355, "ZBL": 4.3, "Kr–C": 3.257, "Molière": 3.829}, {"distance_Å": 2.2, "r²SCAN": -2.598, "LDA": -3.208, "PBE0": -2.534, "ωB97M-V": -2.587, "Hartree–Fock": -0.957, "MP2": -2.491, "CCSD(T)": -2.253, "ZBL": 2.546, "Kr–C": 1.692, "Molière": 1.906}], "closest_approach": {"about": "The turning point of a head-on collision with that energy in the centre-of-mass frame, by interpolating each method's energies.", "values": [{"energy_eV": 1, "distance_Å": {"r²SCAN": 1.942, "LDA": 1.899, "PBE0": 1.942, "ωB97M-V": 1.946, "Hartree–Fock": 2.047, "MP2": 1.951, "CCSD(T)": 1.966, "ZBL": 2.582, "Kr–C": 2.363, "Molière": 2.387}, "formulas'_errors_in_%_of_r²SCAN's_distance": {"ZBL": 33.0, "Kr–C": 21.7, "Molière": 22.9}, "of_the_methods_but_Hartree–Fock": {"spread_in_%_of_r²SCAN's_distance": 3.4, "against_ZBL": "all stop the atoms closer together"}}, {"energy_eV": 3, "distance_Å": {"r²SCAN": 1.857, "LDA": 1.82, "PBE0": 1.857, "ωB97M-V": 1.862, "Hartree–Fock": 1.949, "MP2": 1.866, "CCSD(T)": 1.878, "ZBL": 2.136, "Kr–C": 2.025, "Molière": 2.07}, "formulas'_errors_in_%_of_r²SCAN's_distance": {"ZBL": 15.0, "Kr–C": 9.0, "Molière": 11.4}, "of_the_methods_but_Hartree–Fock": {"spread_in_%_of_r²SCAN's_distance": 3.1, "against_ZBL": "all stop the atoms closer together"}}, {"energy_eV": 10, "distance_Å": {"r²SCAN": 1.663, "LDA": 1.636, "PBE0": 1.663, "ωB97M-V": 1.669, "Hartree–Fock": 1.727, "MP2": 1.67, "CCSD(T)": 1.679, "ZBL": 1.701, "Kr–C": 1.665, "Molière": 1.73}, "formulas'_errors_in_%_of_r²SCAN's_distance": {"ZBL": 2.3, "Kr–C": 0.2, "Molière": 4.0}, "of_the_methods_but_Hartree–Fock": {"spread_in_%_of_r²SCAN's_distance": 2.6, "against_ZBL": "all stop the atoms closer together"}}, {"energy_eV": 30, "distance_Å": {"r²SCAN": 1.381, "LDA": 1.364, "PBE0": 1.381, "ωB97M-V": 1.387, "Hartree–Fock": 1.411, "MP2": 1.387, "CCSD(T)": 1.39, "ZBL": 1.355, "Kr–C": 1.351, "Molière": 1.428}, "formulas'_errors_in_%_of_r²SCAN's_distance": {"ZBL": -1.9, "Kr–C": -2.2, "Molière": 3.4}, "of_the_methods_but_Hartree–Fock": {"spread_in_%_of_r²SCAN's_distance": 1.9, "against_ZBL": "all stop the atoms farther apart"}}, {"energy_eV": 100, "distance_Å": {"r²SCAN": 1.063, "LDA": 1.056, "PBE0": 1.063, "ωB97M-V": 1.065, "Hartree–Fock": 1.074, "MP2": 1.065, "CCSD(T)": 1.066, "ZBL": 1.025, "Kr–C": 1.031, "Molière": 1.112}, "formulas'_errors_in_%_of_r²SCAN's_distance": {"ZBL": -3.6, "Kr–C": -3.0, "Molière": 4.6}, "of_the_methods_but_Hartree–Fock": {"spread_in_%_of_r²SCAN's_distance": 0.9, "against_ZBL": "all stop the atoms farther apart"}}, {"energy_eV": 300, "distance_Å": {"r²SCAN": 0.788, "LDA": 0.785, "PBE0": 0.788, "ωB97M-V": 0.789, "Hartree–Fock": 0.793, "MP2": 0.789, "CCSD(T)": 0.789, "ZBL": 0.765, "Kr–C": 0.772, "Molière": 0.84}, "formulas'_errors_in_%_of_r²SCAN's_distance": {"ZBL": -2.9, "Kr–C": -2.0, "Molière": 6.7}, "of_the_methods_but_Hartree–Fock": {"spread_in_%_of_r²SCAN's_distance": 0.6, "against_ZBL": "all stop the atoms farther apart"}}, {"energy_eV": 1000, "distance_Å": {"r²SCAN": 0.534, "LDA": 0.532, "PBE0": 0.533, "ωB97M-V": 0.534, "Hartree–Fock": 0.535, "MP2": 0.534, "CCSD(T)": 0.534, "ZBL": 0.527, "Kr–C": 0.533, "Molière": 0.572}, "formulas'_errors_in_%_of_r²SCAN's_distance": {"ZBL": -1.2, "Kr–C": -0.1, "Molière": 7.1}, "of_the_methods_but_Hartree–Fock": {"spread_in_%_of_r²SCAN's_distance": 0.3, "against_ZBL": "all stop the atoms farther apart"}}, {"energy_eV": 3000, "distance_Å": {"r²SCAN": 0.3582, "LDA": 0.3576, "PBE0": 0.3581, "ωB97M-V": 0.3583, "Hartree–Fock": 0.3587, "ZBL": 0.3548, "Kr–C": 0.3581, "Molière": 0.3682}, "formulas'_errors_in_%_of_r²SCAN's_distance": {"ZBL": -0.9, "Kr–C": 0.0, "Molière": 2.8}, "of_the_methods_but_Hartree–Fock": {"spread_in_%_of_r²SCAN's_distance": 0.2, "against_ZBL": "all stop the atoms farther apart"}}]}, "momentum_transfer_cross_section": {"about": "The classical scattering integral of 1 − cos θ over the impact area, at that energy in the centre-of-mass frame, by our own quadrature. A calculated curve counts only where it's positive, so the pair's attraction is left out. The nuclear stopping is the energy that the moving atom loses to one at rest, integrated over the impact area, and so is that area times half its loss in a head-on collision. It's for the elements' mean masses, and leaves out electronic stopping.", "values": [{"energy_eV": 100, "area_Å²": {"r²SCAN": 4.23, "LDA": 4.16, "PBE0": 4.23, "ωB97M-V": 4.25, "Hartree–Fock": 4.34, "MP2": 4.24, "CCSD(T)": 4.25, "ZBL": 3.92, "Kr–C": 3.96, "Molière": 4.55}, "formulas'_errors_in_%_of_r²SCAN's_area": {"ZBL": -7.3, "Kr–C": -6.3, "Molière": 7.5}, "nuclear_stopping": {"Cl on Rb": {"energy_in_the_laboratory_eV": 141, "eV_Å²": {"r²SCAN": 248.0, "ZBL": 230.0}}, "Rb on Cl": {"energy_in_the_laboratory_eV": 341, "eV_Å²": {"r²SCAN": 598.0, "ZBL": 554.0}}}}, {"energy_eV": 300, "area_Å²": {"r²SCAN": 2.45, "LDA": 2.43, "PBE0": 2.45, "ωB97M-V": 2.46, "Hartree–Fock": 2.49, "MP2": 2.46, "CCSD(T)": 2.46, "ZBL": 2.26, "Kr–C": 2.3, "Molière": 2.71}, "formulas'_errors_in_%_of_r²SCAN's_area": {"ZBL": -7.8, "Kr–C": -6.2, "Molière": 10.8}, "nuclear_stopping": {"Cl on Rb": {"energy_in_the_laboratory_eV": 424, "eV_Å²": {"r²SCAN": 431.0, "ZBL": 397.0}}, "Rb on Cl": {"energy_in_the_laboratory_eV": 1023, "eV_Å²": {"r²SCAN": 1040.0, "ZBL": 958.0}}}}, {"energy_eV": 1000, "area_Å²": {"r²SCAN": 1.16, "LDA": 1.15, "PBE0": 1.16, "ωB97M-V": 1.16, "Hartree–Fock": 1.17, "MP2": 1.16, "CCSD(T)": 1.16, "ZBL": 1.12, "Kr–C": 1.15, "Molière": 1.35}, "formulas'_errors_in_%_of_r²SCAN's_area": {"ZBL": -3.3, "Kr–C": -1.3, "Molière": 16.1}, "nuclear_stopping": {"Cl on Rb": {"energy_in_the_laboratory_eV": 1415, "eV_Å²": {"r²SCAN": 680.0, "ZBL": 658.0}}, "Rb on Cl": {"energy_in_the_laboratory_eV": 3411, "eV_Å²": {"r²SCAN": 1640.0, "ZBL": 1590.0}}}}, {"energy_eV": 3000, "area_Å²": {"r²SCAN": 0.553, "LDA": 0.551, "PBE0": 0.553, "ωB97M-V": 0.553, "Hartree–Fock": 0.555, "ZBL": 0.535, "Kr–C": 0.547, "Molière": 0.605}, "formulas'_errors_in_%_of_r²SCAN's_area": {"ZBL": -3.2, "Kr–C": -1.1, "Molière": 9.5}, "nuclear_stopping": {"Cl on Rb": {"energy_in_the_laboratory_eV": 4244, "eV_Å²": {"r²SCAN": 972.0, "ZBL": 941.0}}, "Rb on Cl": {"energy_in_the_laboratory_eV": 10233, "eV_Å²": {"r²SCAN": 2340.0, "ZBL": 2270.0}}}}]}, "electronic_states": {"about": "In r²SCAN. The screening is the energy as a share of the bare nuclei's repulsion. The spin is the excess of electrons with one spin over those with the other, or 2S. Where S² is well over S(S + 1), the determinant mixes several spin states, and its spin needn't be the true ground state's. Other methods' spins are given where their lowest configuration's differs. A dipole is positive if the second atom's end is. The next configuration's energy is over the lowest's, and is given only where one that was run lies within 1 eV. It has to differ in its numbers of σ, π, δ or φ electrons, or of doubly filled orbitals.", "values": [{"distance_Å": 0.2, "screening": 0.254, "electrons": "22 σ, 24 π, 8 δ", "spin": 0, "S²": 0.0, "highest_filled_level_eV": -5.61, "dipole_D": 0.25, "starts_tried": 4}, {"distance_Å": 0.25, "screening": 0.195, "electrons": "22 σ, 24 π, 8 δ", "spin": 0, "S²": 0.0, "highest_filled_level_eV": -6.36, "dipole_D": -1.43, "starts_tried": 5}, {"distance_Å": 0.3, "screening": 0.152, "electrons": "22 σ, 24 π, 8 δ", "spin": 0, "S²": 0.0, "highest_filled_level_eV": -6.36, "dipole_D": -2.1, "starts_tried": 5}, {"distance_Å": 0.35, "screening": 0.123, "electrons": "22 σ, 24 π, 8 δ", "spin": 0, "S²": 0.0, "highest_filled_level_eV": -5.84, "dipole_D": -2.03, "starts_tried": 5}, {"distance_Å": 0.4, "screening": 0.101, "electrons": "22 σ, 24 π, 8 δ", "spin": 0, "S²": 0.0, "highest_filled_level_eV": -4.83, "dipole_D": -1.83, "starts_tried": 6}, {"distance_Å": 0.45, "screening": 0.0833, "electrons": "22 σ, 24 π, 8 δ", "spin": 0, "S²": 0.0, "highest_filled_level_eV": -4.14, "dipole_D": -1.82, "spin_in_other_methods": {"Hartree–Fock": 2}, "next_configuration_eV": 0.77, "starts_tried": 13}, {"distance_Å": 0.5, "screening": 0.0674, "electrons": "24 σ, 22 π, 8 δ", "spin": 2, "S²": 2.01, "highest_filled_level_eV": -4.69, "dipole_D": 1.72, "starts_tried": 17}, {"distance_Å": 0.6, "screening": 0.046, "electrons": "24 σ, 22 π, 8 δ", "spin": 2, "S²": 2.01, "highest_filled_level_eV": -3.94, "dipole_D": 2.11, "next_configuration_eV": 0.52, "starts_tried": 23}, {"distance_Å": 0.7, "screening": 0.0335, "electrons": "24 σ, 24 π, 6 δ", "spin": 2, "S²": 2.0, "highest_filled_level_eV": -4.29, "dipole_D": 1.57, "next_configuration_eV": 0.01, "starts_tried": 14}, {"distance_Å": 0.8, "screening": 0.0252, "electrons": "24 σ, 24 π, 6 δ", "spin": 2, "S²": 2.0, "highest_filled_level_eV": -4.07, "dipole_D": 1.33, "next_configuration_eV": 0.76, "starts_tried": 20}, {"distance_Å": 0.9, "screening": 0.0191, "electrons": "24 σ, 24 π, 6 δ", "spin": 2, "S²": 2.0, "highest_filled_level_eV": -2.69, "dipole_D": 1.05, "next_configuration_eV": 0.62, "starts_tried": 19}, {"distance_Å": 1.0, "screening": 0.0142, "electrons": "24 σ, 24 π, 6 δ", "spin": 2, "S²": 2.0, "highest_filled_level_eV": -1.82, "dipole_D": 0.9, "next_configuration_eV": 0.09, "starts_tried": 19}, {"distance_Å": 1.1, "screening": 0.0105, "electrons": "25 σ, 24 π, 5 δ", "spin": 2, "S²": 2.0, "highest_filled_level_eV": -2.67, "dipole_D": 0.55, "spin_in_other_methods": {"ωB97M-V": 0, "MP2": 0, "CCSD(T)": 0}, "next_configuration_eV": 0.73, "starts_tried": 18}, {"distance_Å": 1.2, "screening": 0.00771, "electrons": "26 σ, 24 π, 4 δ", "spin": 0, "S²": 0.0, "highest_filled_level_eV": -2.82, "dipole_D": 0.55, "next_configuration_eV": 0.05, "starts_tried": 14}, {"distance_Å": 1.3, "screening": 0.00575, "electrons": "26 σ, 24 π, 4 δ", "spin": 0, "S²": 0.0, "highest_filled_level_eV": -2.76, "dipole_D": 0.74, "next_configuration_eV": 0.43, "starts_tried": 12}, {"distance_Å": 1.4, "screening": 0.00434, "electrons": "26 σ, 24 π, 4 δ", "spin": 2, "S²": 2.0, "highest_filled_level_eV": -2.64, "dipole_D": -1.13, "starts_tried": 13}, {"distance_Å": 1.5, "screening": 0.00327, "electrons": "26 σ, 24 π, 4 δ", "spin": 2, "S²": 2.0, "highest_filled_level_eV": -2.65, "dipole_D": -0.11, "starts_tried": 13}, {"distance_Å": 1.6, "screening": 0.00234, "electrons": "26 σ, 24 π, 4 δ", "spin": 0, "S²": 0.0, "highest_filled_level_eV": -2.39, "dipole_D": 0.79, "next_configuration_eV": 0.81, "starts_tried": 12}, {"distance_Å": 1.8, "screening": 0.000927, "electrons": "26 σ, 24 π, 4 δ", "spin": 0, "S²": 0.0, "highest_filled_level_eV": -3.53, "dipole_D": 3.25, "starts_tried": 8}, {"distance_Å": 2.0, "screening": -1.92e-05, "electrons": "26 σ, 24 π, 4 δ", "spin": 0, "S²": 0.0, "highest_filled_level_eV": -4.52, "dipole_D": 5.18, "starts_tried": 5}, {"distance_Å": 2.2, "screening": -0.000631, "electrons": "26 σ, 24 π, 4 δ", "spin": 0, "S²": 0.0, "highest_filled_level_eV": -5.08, "dipole_D": 6.72, "starts_tried": 5}]}, "convergence_with_the_basis": [{"distance_Å": 0.35, "r²SCAN_eV": {"double_zeta": 3198.9, "triple_zeta": 3171.9, "quadruple_zeta": 3169.7}, "triple_over_quadruple_in_%": 0.1}, {"distance_Å": 0.8, "r²SCAN_eV": {"double_zeta": 288.0, "triple_zeta": 285.5, "quadruple_zeta": 285.0}, "triple_over_quadruple_in_%": 0.2}, {"distance_Å": 1.4, "r²SCAN_eV": {"double_zeta": 28.47, "triple_zeta": 28.08, "quadruple_zeta": 28.01}, "triple_over_quadruple_in_%": 0.2}, {"distance_Å": 1.8, "r²SCAN_eV": {"double_zeta": 4.666, "triple_zeta": 4.664, "quadruple_zeta": 4.639}, "triple_over_quadruple_in_%": 0.6}], "against_VASP": {"about": "How close VASP's PAW files can come. These are other runs than those above: r²SCAN without spin and with Fermi smearing of 0.3 eV, for the pair and its atoms, so that both codes treat spin and occupations alike. The values are free energies. VASP had its PBE-made files, a cubic box of 11 Å and the stated cutoff. Its error is against PySCF with all electrons, and includes those of its frozen cores, its overlapping spheres, its cutoff and its box, and that of PySCF's basis. The box's reached 3.5% in tests with Cs, at 3 eV. VASP's error is given as a percentage only where the all-electron repulsion is over 3 eV. A null is a run that didn't converge or finish, as VASP's may not where its spheres overlap far.", "values": [{"distance_Å": 0.8, "all_electrons_eV": 286.0, "VASP_eV": {"Cl and Rb_pv at 400 eV": 180.4, "Cl and Rb_sv at 400 eV": 241.5, "Cl_h and Rb_sv_GW at 900 eV": 280.8}, "error_in_%": {"Cl and Rb_pv at 400 eV": -36.9, "Cl and Rb_sv at 400 eV": -15.5, "Cl_h and Rb_sv_GW at 900 eV": -1.8}}, {"distance_Å": 0.9, "all_electrons_eV": 192.4, "VASP_eV": {"Cl and Rb_pv at 400 eV": 124.8, "Cl and Rb_sv at 400 eV": 167.7, "Cl_h and Rb_sv_GW at 900 eV": 193.8}, "error_in_%": {"Cl and Rb_pv at 400 eV": -35.1, "Cl and Rb_sv at 400 eV": -12.8, "Cl_h and Rb_sv_GW at 900 eV": 0.7}}, {"distance_Å": 1.0, "all_electrons_eV": 129.1, "VASP_eV": {"Cl and Rb_pv at 400 eV": 87.69, "Cl and Rb_sv at 400 eV": 117.3, "Cl_h and Rb_sv_GW at 900 eV": 130.4}, "error_in_%": {"Cl and Rb_pv at 400 eV": -32.1, "Cl and Rb_sv at 400 eV": -9.1, "Cl_h and Rb_sv_GW at 900 eV": 1.0}}, {"distance_Å": 1.1, "all_electrons_eV": 86.4, "VASP_eV": {"Cl and Rb_pv at 400 eV": 62.86, "Cl and Rb_sv at 400 eV": 82.05, "Cl_h and Rb_sv_GW at 900 eV": 87.42}, "error_in_%": {"Cl and Rb_pv at 400 eV": -27.2, "Cl and Rb_sv at 400 eV": -5.0, "Cl_h and Rb_sv_GW at 900 eV": 1.2}}, {"distance_Å": 1.2, "all_electrons_eV": 58.24, "VASP_eV": {"Cl and Rb_pv at 400 eV": 46.24, "Cl and Rb_sv at 400 eV": 57.46, "Cl_h and Rb_sv_GW at 900 eV": 59.11}, "error_in_%": {"Cl and Rb_pv at 400 eV": -20.6, "Cl and Rb_sv at 400 eV": -1.3, "Cl_h and Rb_sv_GW at 900 eV": 1.5}}, {"distance_Å": 1.3, "all_electrons_eV": 40.16, "VASP_eV": {"Cl and Rb_pv at 400 eV": 35.0, "Cl and Rb_sv at 400 eV": 40.69, "Cl_h and Rb_sv_GW at 900 eV": 40.82}, "error_in_%": {"Cl and Rb_pv at 400 eV": -12.8, "Cl and Rb_sv at 400 eV": 1.3, "Cl_h and Rb_sv_GW at 900 eV": 1.6}}, {"distance_Å": 1.4, "all_electrons_eV": 28.33, "VASP_eV": {"Cl and Rb_pv at 400 eV": 27.15, "Cl and Rb_sv at 400 eV": 29.1, "Cl_h and Rb_sv_GW at 900 eV": 28.75}, "error_in_%": {"Cl and Rb_pv at 400 eV": -4.2, "Cl and Rb_sv at 400 eV": 2.8, "Cl_h and Rb_sv_GW at 900 eV": 1.5}}, {"distance_Å": 1.5, "all_electrons_eV": 19.87, "VASP_eV": {"Cl and Rb_pv at 400 eV": 20.9, "Cl and Rb_sv at 400 eV": 20.56, "Cl_h and Rb_sv_GW at 900 eV": 20.09}, "error_in_%": {"Cl and Rb_pv at 400 eV": 5.2, "Cl and Rb_sv at 400 eV": 3.5, "Cl_h and Rb_sv_GW at 900 eV": 1.1}}, {"distance_Å": 1.6, "all_electrons_eV": 13.47, "VASP_eV": {"Cl and Rb_pv at 400 eV": 15.31, "Cl and Rb_sv at 400 eV": 14.01, "Cl_h and Rb_sv_GW at 900 eV": 13.58}, "error_in_%": {"Cl and Rb_pv at 400 eV": 13.7, "Cl and Rb_sv at 400 eV": 4.0, "Cl_h and Rb_sv_GW at 900 eV": 0.8}}, {"distance_Å": 1.8, "all_electrons_eV": 4.963, "VASP_eV": {"Cl and Rb_pv at 400 eV": 6.589, "Cl and Rb_sv at 400 eV": 5.252, "Cl_h and Rb_sv_GW at 900 eV": 5.007}, "error_in_%": {"Cl and Rb_pv at 400 eV": 32.8, "Cl and Rb_sv at 400 eV": 5.8, "Cl_h and Rb_sv_GW at 900 eV": 0.9}}, {"distance_Å": 2.0, "all_electrons_eV": 0.22, "VASP_eV": {"Cl and Rb_pv at 400 eV": 1.182, "Cl and Rb_sv at 400 eV": 0.386, "Cl_h and Rb_sv_GW at 900 eV": 0.275}}, {"distance_Å": 2.2, "all_electrons_eV": -2.29, "VASP_eV": {"Cl and Rb_pv at 400 eV": -1.775, "Cl and Rb_sv at 400 eV": -2.178, "Cl_h and Rb_sv_GW at 900 eV": -2.224}}]}, "run_times": ["a free atom's levels in PySCF, in r²SCAN and then Hartree–Fock, to choose its frozen core, 2 runs (1 atoms): 2 to 5 s each on 16 vCPUs (AMD EPYC).", "all-electron runs of a free atom in PySCF: a search of its configurations in r²SCAN, and then LDA, PBE0, ωB97M-V, Hartree–Fock, MP2 and CCSD(T), 2 runs (1 atoms): 6 to 39 s each on 16 vCPUs (AMD EPYC).", "all-electron runs of the pair at each distance in PySCF: a search of its configurations in r²SCAN, and then LDA, PBE0, ωB97M-V, Hartree–Fock, MP2 and CCSD(T) (2 atoms): 1,134 s on 32 vCPUs (AMD EPYC).", "a search of the pair's configurations, in all-electron Hartree–Fock in PySCF (2 atoms): 693 s on 16 vCPUs (Intel Xeon).", "all-electron r²SCAN single points without spin in PySCF, of the pair and its atoms (2 atoms): 71 s on 16 vCPUs (Intel Xeon)."]}